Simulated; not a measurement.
{"formula": "Ga(SO4)F", "space_group": "P-1", "property": "surface energy and band edges", "of": {"face": "(0 0 1)", "termination": "half a plane of Ga, with O at 0.65 Å beneath it as cut"}, "method": {"name": "r²SCAN on a slab, with HSE06 for the band edges that are marked so", "program": "dft", "known_error": "In our tests on ten faces, ionisation energies were on average 0.4 eV off in HSE06 and 0.8 in r²SCAN, and up to 1.1 and 1.7 too low (MgO), and seven faces' affinities 0.3 and 0.4 eV off on average, and up to 0.9 and 1.2; the surface energy is untested."}, "notes": ["The band edges are the crystal's own, and leave out the face's states in the gap.", "The cut leaves half of one plane on each side, and a face that ends in a whole plane can have very different values.", "The cut breaks 7.8 Ga–O (1.95 to 1.96 Å) and 3.9 Ga–F (1.90 Å) bonds per nm², for the two new faces together.", "The slab is bare and stoichiometric. A learned potential (PET-OMat) chose its cut and starting positions, from which r²SCAN relaxed it, with its middle held. A reconstruction may have been missed.", "The remaining notes are on the crystal's structure and ground state.", "The gap in r²SCAN is typically 20 to 30% too narrow, by our tests."], "caution": "Some of these results are doubtful; see the notes after them.", "structure": {"cell": {"a": 5.101, "b": 5.053, "c": 7.24, "alpha": 67.61, "beta": 68.44, "gamma": 83.83}, "sites": [["Ga", "1a", 0, 0, 0], ["Ga", "1g", 0, 0.5, 0.5], ["S", "2i", 0.3595, 0.0698, 0.2616], ["O", "2i", 0.2403, 0.2016, 0.4229], ["O", "2i", 0.2159, 0.1703, 0.1045], ["O", "2i", 0.3392, 0.8433, 0.8468], ["O", "2i", 0.3325, 0.7541, 0.369], ["F", "2i", 0.0627, 0.351, 0.7628]], "relaxed_in": "r²SCAN", "starting_structure": "a calculated one from the Open Quantum Materials Database", "slab": {"atoms": 84, "thickness_A": 18.8, "surface_cell": {"a": 6.78, "b": 7.56, "gamma": 89.5}}}, "values": {"surface_energy_J_per_m2": 0.78, "ionisation_energy_eV": 9.61, "electron_affinity_eV": 4.33, "ionisation_energy_hse06_eV": 10.55, "electron_affinity_hse06_eV": 3.98, "gap_at_face_eV": 4.64, "filled_surface_states_above_valence_top_eV": 0.64, "tensile_surface_stress_averaged_over_directions_N_per_m": -0.6, "outer_atoms_move_out_from_slab_middle_A": {"Ga": -1.57}}, "ground_state": {"method": "r²SCAN", "program": "dft", "energy_above_hull_meV_per_atom": 0, "magnetic_order": "none"}, "notes_on_the_results": {"notes": ["Relaxing forms new Ga–F bonds of 1.92 Å in place of severed ones.", "It moves Ga atoms by up to 1.9 Å, so the values are of a face that has rearranged, and may no longer end as it was cut."]}, "run_times": {"this_property": ["The learned potential PET-OMat, first guess at the structure, which DFT may not use (14 atoms): 12 s on 4 vCPUs (AMD EPYC).", "The learned potential PET-OMat, screening and relaxations of candidate slabs, 3 runs (at most 128 atoms): from 2.5 min (1 face) to 14 min (15 faces) on 16 vCPUs (AMD EPYC), summing to 20 min.", "r²SCAN relaxation in a fixed cell, 6 runs (cell with vacuum): from 22 s (42 atoms, 12 k-points, 8 steps) to 85 s (84 atoms, 9 k-points, 7 steps) on 16 vCPUs, summing to 4.0 min.", "r²SCAN single point, 8 runs: from 7 s (28 atoms, 36 k-points) to 35 s (70 atoms, 12 k-points, cell with vacuum) on 16 vCPUs, summing to 2.3 min.", "r²SCAN single point, 4 runs: from 14 s (14 atoms, 72 k-points) to 41 s (42 atoms, 6 k-points, cell with vacuum) on 4 vCPUs (Intel Xeon), summing to 1.8 min.", "r²SCAN single point with band energies, 3 runs (cell with vacuum): from 31 s (70 atoms, 12 k-points, bands at 29 k-points) to 62 s (84 atoms, 9 k-points, bands at 20 k-points) on 16 vCPUs, summing to 2.2 min.", "r²SCAN single point with band energies, 2 runs (14 atoms, bands at 1 k-point): 10 s (48 k-points) and 11 s (45 k-points) on 4 vCPUs (Intel Xeon).", "HSE06 single point with band energies (14 atoms, 45 k-points, bands at 3 k-points): 12 s on 16 vCPUs (AMD EPYC).", "HSE06 single point, 3 runs (cell with vacuum): from 27 s to 39 s (both of those: 42 atoms, 6 k-points) on 16 vCPUs, summing to 95 s.", "Together these used 8.1 vCPU-hours.", "These runs were for 3 cuts of its faces together."]}}